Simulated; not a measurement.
{"material": "R-3m Sb(0001) on Fm-3m Th(111)", "family": "joints between two conductors", "design": {"substrate": "Th", "film": "Sb", "fit": 1}, "method": "One abrupt interface between two stoichiometric slabs in vacuum, at 0 K, with the film strained to the substrate. Indices are on the axes of each space group's standard setting. Each crystal was relaxed beforehand in r²SCAN+rVV10 in VASP. The learned potential PET-MAD ranked its faces and endings, and with D3 chose the arrangement, and but for magnetic metals and some other magnets set the film's thinning and inner displacements and each slab's far face, which DFT holds as they are. r²SCAN+rVV10 in our DFT code (PAW, 480 eV, dipole correction) relaxed up to 6 Å on each side of the interface, and the same atoms of each slab alone, for up to three pairs of endings. The values are those of the pair with the highest work of separation less the cost of its two cuts, which is the potential's less what the bare slabs gain in DFT.", "check_against_measurements": {"summary": "The works were compared with published values for 30 pairs. The 6 pairs of solid elements, whose values rest on estimated surface energies, were 0.27 J/m² off (root mean square), but the 24 of a metal on a carbide, nitride or boride, mostly measured as liquid drops and then raised by 28% (the median by which the solid metals' calculated surface energies exceed their liquids' measured surface tensions), were 1.3 J/m² too high on average, and their differences hardly beat predicting none (1.15 against 1.26 J/m²). The work functions of 41 faces, nearly all of elements, were 0.31 eV off, and 0.11 eV too low on average. Works between other compounds, and the distance, are unchecked. About a fifth of the library was added after this comparison: most of its magnets, ordered alloys and semimetals, every crystal of over 24 atoms, and those with Pr, Nd or a noble gas.", "properties": {"work of separation": {"bar": "missed, with an error in a change of 1.18 J/m², against a bar of 0.45 and 1.44 for predicting no change", "least_change_taken_as_resolved": "1.45 J/m²"}, "contact potential": {"bar": "missed, with an error in a change of 0.41 eV, against a bar of 0.30 and 0.82 for predicting no change", "least_change_taken_as_resolved": "0.45 eV"}}}, "warnings": ["Nothing tests how far the two crystals would react in time, or whether this interface could be grown. Other faces, endings or oxygen contents can give very different values."], "caution": "Some of these results are doubtful; see the notes after them.", "substrate": {"formula": "Th", "space_group": "Fm-3m", "lattice_lengths_A": [5.022, 5.022, 5.022], "face": "(111)", "cells_in_the_ending": 1, "outer_planes_before_relaxing": "Th, Th at 2.9 Å", "bare_work_function_eV": 3.6}, "film": {"formula": "Sb", "space_group": "R-3m", "lattice_lengths_A": [4.33, 4.33, 11.337], "face": "(0001)", "cells_in_the_ending": 1, "outer_planes_before_relaxing": "Sb, Sb at 1.5 Å", "note": "The lattice lengths are the unstrained crystal's, and the bare levels the strained film's.", "bare_work_function_eV": 4.13}, "fit": "9 cells of Sb(0001) on 13 of Th(111), with [11-20] along [3-41], in 142.0 Å² and 124 atoms; the film is strained by −1.4% and −1.4% in the plane and +1.8% along its normal", "values": {"work_of_separation_J_per_m2": 1.27, "shortest_distance_across_A": 3.13, "contact_potential_eV": 0.54}, "standard_errors": {}, "definitions": {"work_of_separation_J_per_m2": "The energy to part the interface into two relaxed slabs, with the film still strained.", "shortest_distance_across_A": "The shortest distance between an atom of the substrate and one of the film.", "contact_potential_eV": "The film's work function less the substrate's, on the bare faces that join."}, "search": ["the learned potential PET-MAD, with D3's dispersion, relaxed 32 placings, and has a work of separation of 1.53 J/m² for this one", "Sb ends, before relaxing and in one cell of its face, in Sb, Sb at 1.5 Å"], "other_endings": [], "bonding": "shortest distance across 3.13 Å (Sb–Th, the film's atom first); contacts within 1.17 times their covalent radii and 0.7 Å of both atoms' shortest: Sb–Th 14.1 per nm² at 3.13–3.75 Å", "structure": {"cell_A": [[-3.551, 12.301, 0.0], [-8.877, -9.226, 0.0], [0.0, 0.0, 38.4]], "symbols": "Th Th Th Th Th Th Th Th Th Th Th Th Th Th Th Th Th Th Th Th Th Th Th Th Th Th Th Th Th Th Th Th Th Th Th Th Th Th Th Th Th Th Th Th Th Th Th Th Th Th Th Th Sb Sb Sb Sb Sb Sb Sb Sb Sb Sb Sb Sb Sb Sb Sb Sb Sb Sb Sb Sb Sb Sb Sb Sb Sb Sb Sb Sb Sb Sb Sb Sb Sb Sb Sb Sb Sb Sb Sb Sb Sb Sb Sb Sb Sb Sb Sb Sb Sb Sb Sb Sb Sb Sb Sb Sb Sb Sb Sb Sb Sb Sb Sb Sb Sb Sb Sb Sb Sb Sb Sb Sb", "substrate_atoms": 52, "positions_from_the_learned_potential_A": [[-7.1, 6.19, 7.17], [-5.33, -5.12, 9.93], [-7.14, -4.15, 12.77], [-7.3, -6.47, 15.82], [-5.33, -3.04, 7.17], [-7.1, -2.04, 9.93], [-9.02, -1.06, 12.81], [-8.49, -3.09, 15.82], [-7.1, 0.04, 7.17], [-8.88, 1.03, 9.93], [-10.66, 2.19, 12.82], [-10.82, 0.64, 15.63], [-5.33, 9.26, 7.17], [-3.55, -2.04, 9.93], [-5.46, -1.11, 12.83], [-5.09, -3.81, 15.74], [-3.55, 0.04, 7.17], [-5.33, 1.03, 9.93], [-7.11, 2.03, 12.79], [-7.43, 0.07, 15.71], [-5.33, 3.11, 7.17], [-7.1, 4.11, 9.93], [-8.81, 5.25, 12.81], [-8.62, 3.35, 15.72], [-8.88, -9.19, 7.17], [-1.78, 1.03, 9.93], [-3.46, 1.92, 12.82], [-3.98, -0.49, 15.65], [-1.78, 3.11, 7.17], [-3.55, 4.11, 9.93], [-5.19, 5.03, 12.82], [-5.2, 2.74, 15.72], [-3.55, 6.19, 7.17], [-5.33, 7.18, 9.93], [-7.16, 8.19, 12.61], [-6.43, 6.0, 15.65], [-8.88, 3.11, 7.17], [-10.65, 4.11, 9.93], [-8.89, -7.13, 12.77], [-0.73, 0.16, 15.74], [-7.1, -6.11, 7.17], [-8.88, -5.12, 9.93], [-1.71, 5.09, 12.77], [-1.93, 3.4, 15.82], [-8.88, -3.04, 7.17], [-10.65, -2.04, 9.93], [-3.52, 8.13, 12.62], [-3.01, 6.71, 15.75], [-10.65, 0.04, 7.17], [-3.55, 10.26, 9.93], [-1.75, -0.98, 12.61], [-5.31, 9.22, 15.09], [-7.08, -6.83, 31.23], [-8.27, 6.15, 29.7], [-6.49, -4.45, 27.32], [-4.12, -3.76, 25.79], [-8.26, 6.15, 23.49], [-6.49, -4.45, 21.93], [-7.09, -6.88, 19.92], [-8.41, 6.15, 18.14], [-8.27, -2.73, 31.23], [-5.9, -2.05, 29.7], [-7.67, -0.35, 27.32], [-5.3, 0.34, 25.79], [-5.9, -2.05, 23.49], [-7.65, -0.33, 21.93], [-8.22, -2.73, 19.92], [-6.03, -1.9, 18.1], [-9.45, 1.37, 31.23], [-7.08, 2.05, 29.7], [-8.86, 3.75, 27.32], [-6.49, 4.44, 25.79], [-7.08, 2.05, 23.49], [-8.85, 3.73, 21.93], [-9.46, 1.3, 19.87], [-7.08, 2.05, 18.36], [-4.13, -3.76, 31.23], [-5.31, 9.23, 29.7], [-3.53, -1.37, 27.32], [-1.16, -0.69, 25.79], [-5.3, 9.22, 23.49], [-3.49, -1.37, 21.88], [-4.16, -3.73, 19.78], [-5.31, 9.22, 18.18], [-5.31, 0.34, 31.23], [-2.94, 1.03, 29.7], [-4.72, 2.73, 27.32], [-2.35, 3.41, 25.79], [-2.94, 1.02, 23.49], [-4.74, 2.75, 21.93], [-5.24, 0.35, 19.86], [-2.86, 1.15, 18.15], [-6.49, 4.44, 31.23], [-4.12, 5.13, 29.7], [-5.9, 6.83, 27.32], [-3.53, 7.51, 25.79], [-4.12, 5.12, 23.49], [-5.92, 6.87, 21.89], [-6.52, 4.49, 19.87], [-4.19, 4.94, 18.11], [-1.17, -0.68, 31.23], [-11.23, 3.08, 29.7], [-0.57, 1.7, 27.32], [-7.08, -6.84, 25.79], [-11.22, 3.07, 23.49], [-0.58, 1.71, 21.93], [-1.11, -0.67, 19.79], [-11.03, 3.1, 18.1], [-2.35, 3.42, 31.23], [-8.86, -5.12, 29.7], [-1.76, 5.8, 27.32], [-8.26, -2.74, 25.79], [-8.86, -5.13, 23.49], [-1.75, 5.81, 21.93], [-2.36, 3.44, 19.93], [-8.86, -5.13, 18.36], [-3.53, 7.52, 31.23], [-10.04, -1.02, 29.7], [-2.94, 9.9, 27.32], [-9.45, 1.36, 25.79], [-10.04, -1.03, 23.49], [-2.96, 9.88, 21.89], [-3.53, 7.46, 19.78], [-9.97, -1.14, 18.15]], "relaxed_positions_A": [[-7.1, 6.19, 7.17], [-5.33, -5.12, 9.93], [-7.11, -4.14, 12.84], [-7.09, -6.29, 15.92], [-5.33, -3.04, 7.17], [-7.1, -2.04, 9.93], [-8.9, -1.03, 12.83], [-8.84, -3.03, 15.86], [-7.1, 0.04, 7.17], [-8.88, 1.03, 9.93], [-10.66, 2.08, 12.79], [-10.75, 0.13, 15.66], [-5.33, 9.26, 7.17], [-3.55, -2.04, 9.93], [-5.35, -1.04, 12.77], [-5.28, -3.25, 15.66], [-3.55, 0.04, 7.17], [-5.33, 1.03, 9.93], [-7.09, 2.05, 12.8], [-7.12, -0.03, 15.75], [-5.33, 3.11, 7.17], [-7.1, 4.11, 9.93], [-8.87, 5.16, 12.82], [-8.86, 3.05, 15.71], [-8.88, -9.19, 7.17], [-1.78, 1.03, 9.93], [-3.52, 2.04, 12.82], [-3.68, -0.13, 15.66], [-1.78, 3.11, 7.17], [-3.55, 4.11, 9.93], [-5.3, 5.12, 12.76], [-5.32, 3.06, 15.73], [-3.55, 6.19, 7.17], [-5.33, 7.18, 9.93], [-7.1, 8.21, 12.71], [-6.97, 6.13, 15.62], [-8.88, 3.11, 7.17], [-10.65, 4.11, 9.93], [-8.88, -7.16, 12.84], [-0.23, -0.0, 15.66], [-7.1, -6.11, 7.17], [-8.88, -5.12, 9.93], [-1.76, 5.13, 12.82], [-1.87, 3.13, 15.87], [-8.88, -3.04, 7.17], [-10.65, -2.04, 9.93], [-3.56, 8.21, 12.71], [-3.48, 6.28, 15.64], [-10.65, 0.04, 7.17], [-3.55, 10.26, 9.93], [-1.77, -1.02, 12.71], [-5.37, 9.22, 15.53], [-7.07, -6.81, 31.57], [-8.25, 6.18, 30.04], [-6.48, -4.42, 27.67], [-4.11, -3.73, 26.14], [-8.25, 6.18, 23.84], [-6.48, -4.43, 22.28], [-7.06, -6.77, 20.07], [-8.34, 6.31, 18.46], [-8.26, -2.71, 31.57], [-5.89, -2.02, 30.04], [-7.66, -0.32, 27.67], [-5.29, 0.37, 26.14], [-5.88, -2.02, 23.84], [-7.64, -0.32, 22.24], [-8.25, -2.7, 20.11], [-5.95, -1.9, 18.43], [-9.44, 1.4, 31.57], [-7.07, 2.08, 30.04], [-8.85, 3.78, 27.67], [-6.48, 4.47, 26.14], [-7.07, 2.08, 23.84], [-8.85, 3.75, 22.25], [-9.43, 1.34, 20.01], [-7.07, 2.07, 18.46], [-4.11, -3.73, 31.57], [-5.3, 9.26, 30.04], [-3.52, -1.34, 27.67], [-1.15, -0.66, 26.14], [-5.29, 9.25, 23.84], [-3.48, -1.32, 22.23], [-4.15, -3.64, 20.14], [-5.27, 9.25, 18.67], [-5.3, 0.37, 31.57], [-2.93, 1.06, 30.04], [-4.7, 2.76, 27.67], [-2.33, 3.44, 26.14], [-2.93, 1.05, 23.84], [-4.72, 2.77, 22.25], [-5.22, 0.43, 20.04], [-2.71, 1.07, 18.43], [-6.48, 4.47, 31.57], [-4.11, 5.16, 30.04], [-5.89, 6.86, 27.67], [-3.52, 7.54, 26.14], [-4.11, 5.15, 23.84], [-5.91, 6.85, 22.24], [-6.53, 4.49, 20.07], [-4.18, 4.96, 18.39], [-1.15, -0.66, 31.57], [-11.21, 3.11, 30.04], [-0.56, 1.73, 27.67], [-7.07, -6.81, 26.14], [-11.21, 3.1, 23.84], [-0.57, 1.72, 22.29], [-1.02, -0.64, 20.13], [-11.01, 3.16, 18.32], [-2.34, 3.45, 31.57], [-8.85, -5.1, 30.04], [-1.74, 5.83, 27.67], [-8.25, -2.71, 26.14], [-8.84, -5.1, 23.84], [-1.73, 5.82, 22.28], [-2.32, 3.44, 20.1], [-8.86, -5.08, 18.44], [-3.52, 7.55, 31.57], [-10.03, -0.99, 30.04], [-2.93, 9.93, 27.67], [-9.44, 1.39, 26.14], [-10.03, -1.0, 23.84], [-2.93, 9.89, 22.24], [-3.55, 7.45, 20.13], [-10.09, -1.19, 18.45]], "largest_force_eV_per_A": 0.076}, "notes_on_the_results": {"warnings": ["Sb has few states at its Fermi level, which its faces, strain or doping can therefore move, and it's calculated without spin–orbit coupling."]}, "run_times": ["structure search with the learned potential PET-MAD and D3 (124 atoms): 153 s on 16 vCPUs (AMD EPYC).", "r²SCAN+rVV10 relaxation of a slab in our DFT code, 2 runs (72 to 124 atoms): 103 to 2,000 s each on 16 vCPUs (Intel Xeon).", "r²SCAN+rVV10 single point of a slab in our DFT code (124 atoms): 3,849 s on 60 vCPUs (AMD EPYC).", "r²SCAN+rVV10 relaxation of a slab in our DFT code (52 atoms): 521 s on 16 vCPUs (Intel Xeon).", "r²SCAN+rVV10 single point of a slab in our DFT code (52 atoms): 1,281 s on 16 vCPUs (Intel Xeon).", "r²SCAN+rVV10 single point of a slab in our DFT code (72 atoms): 605 s on 16 vCPUs (Intel Xeon)."]}